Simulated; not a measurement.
{"formula": "LaAsP", "space_group": "P2_1/c", "property": "Bader charges", "method": {"name": "r²SCAN, with Bader's analysis of the density", "program": "our DFT code", "known_error": "In our tests on over 100 crystals, our DFT code's and VASP's mean charges of an element differed by 0.01 e in the median, and by about 0.3 e at most, in perchlorates, where our DFT code's match a calculation with all the electrons."}, "notes": ["A Bader charge is not an oxidation state: in a salt it's usually smaller, and in an alloy it also counts how the atoms share the space.", "Our own script averages the atoms' charges, and gives any maximum of the density on a bond between two like atoms of a non-metal or metalloid to those atoms."], "caution": "The crystal's structure or ground state is in some doubt; see the notes after the results.", "structure": {"cell": {"a": 4.172, "b": 6.858, "c": 10.583, "beta": 106.2}, "sites": [["La", "4e", 0.0884, 0.1782, 0.3582], ["As", "4e", 0.2857, 0.627, 0.4496], ["P", "4e", 0.4701, 0.1575, 0.668]], "relaxed_in": "r²SCAN", "starting_structure": "a calculated one, made by putting other elements into a structure from the Materials Project or the Crystallography Open Database and relaxing it with the learned potential PET-OMat"}, "values": {"mean_charges_e": {"La": 1.66, "As": -0.53, "P": -1.13}, "mean_basin_volumes_Å3": {"La": 21.8, "As": 24.2, "P": 26.6}}, "ground_state": {"method": "r²SCAN", "program": "our DFT code", "energy_above_hull_meV_per_atom": 29, "magnetic_order": "none"}, "notes_on_the_results": {"notes": ["The remaining notes are on the crystal's structure and ground state.", "In r²SCAN, a gap as narrow as this crystal's is often half the real one, or less."]}, "run_times": {"this_property": ["Our DFT code, r²SCAN single point with Bader charges (12 atoms, 144 k-points): 33 s on 4 vCPUs (AMD EPYC)."]}}